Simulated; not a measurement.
{"formula": "Lu2Ti4O11", "space_group": "C2/c", "property": "electric field gradients and quadrupole couplings", "method": {"name": "r²SCAN", "program": "dft", "known_error": "In our tests on 74 crystals, 83 quadrupole couplings of various elements lay typically 10% from the measured ones, and within 25% four times in five, though small ones can be far off."}, "notes": ["The gradients are for atoms at rest. Vzz is the tensor's principal value of largest size. A coupling is the size of eQVzz/h, for the isotope's tabulated quadrupole moment Q (Stone, IAEA, INDC(NDS)-0833, 2021). A site's number counts its element's sites in the structure's order.", "Spin–orbit coupling is left out, which can move the gradients at and beside Lu. In our tests it moved some heavy elements' by next to nothing, and Bi's in Bi₂Se₃ by over half.", "The remaining notes are on the crystal's structure and ground state.", "In a wide-gap oxide of Ti, V, Nb, Ta, Mo or W, the gap in r²SCAN is typically 0 to 15% below the measured edge of absorption, by our tests."], "caution": "Some of these results are doubtful; see the notes after them.", "values": {"sites": {"Lu": {"Vzz_1e21_V_per_m2": 10.6, "asymmetry": 0.9, "isotope": "175Lu", "quadrupole_coupling_size_MHz": 892, "highest_NQR_line_MHz": 175}, "Ti1": {"Vzz_1e21_V_per_m2": 3.4, "asymmetry": 0.65, "Vzz_axis": "towards a neighbouring O", "isotope": "49Ti", "quadrupole_coupling_size_MHz": 20.3, "highest_NQR_line_MHz": 4.15}, "Ti2": {"Vzz_1e21_V_per_m2": 2.87, "asymmetry": 0.19, "Vzz_axis": "at 49° to its shortest bond (to O)", "isotope": "49Ti", "quadrupole_coupling_size_MHz": 17.2, "highest_NQR_line_MHz": 3.66}, "O1": {"Vzz_1e21_V_per_m2": -3.02, "asymmetry": 0.11, "isotope": "17O", "quadrupole_coupling_size_MHz": 1.87, "highest_NQR_line_MHz": 0.559}, "O2": {"Vzz_1e21_V_per_m2": -2.97, "asymmetry": 0.02, "isotope": "17O", "quadrupole_coupling_size_MHz": 1.84, "highest_NQR_line_MHz": 0.552}, "O3": {"Vzz_1e21_V_per_m2": 1.62, "asymmetry": 0.99, "isotope": "17O", "quadrupole_coupling_size_MHz": 1.0, "highest_NQR_line_MHz": 0.266}, "O4": {"Vzz_1e21_V_per_m2": -1.87, "asymmetry": 0.76, "isotope": "17O", "quadrupole_coupling_size_MHz": 1.16, "highest_NQR_line_MHz": 0.318}, "O5": {"Vzz_1e21_V_per_m2": 1.24, "asymmetry": 0.34, "isotope": "17O", "quadrupole_coupling_size_MHz": 0.767, "highest_NQR_line_MHz": 0.225}, "O6": {"Vzz_1e21_V_per_m2": 1.22, "asymmetry": 0.04, "isotope": "17O", "quadrupole_coupling_size_MHz": 0.757, "highest_NQR_line_MHz": 0.227}}}, "structure": {"cell": {"a": 13.235, "b": 4.991, "c": 12.79, "beta": 111.08}, "sites": [["Lu", "8f", 0.1883, -0.0021, 0.1156], ["Ti", "8f", 0.0319, 0.4815, 0.4031], ["Ti", "8f", 0.1118, 0.0161, 0.8236], ["O", "4e", 0, 0.6819, 0.25], ["O", "8f", 0.0427, 0.1607, 0.1681], ["O", "8f", 0.0763, 0.3504, 0.5551], ["O", "8f", 0.1275, 0.2024, 0.9545], ["O", "8f", 0.1641, 0.3103, 0.39], ["O", "8f", 0.2202, 0.1539, 0.7885]], "relaxed_in": "r²SCAN", "starting_structure": "a guess, made by putting other elements into another crystal's structure, and relaxing or resizing it with learned potentials"}, "ground_state": {"method": "r²SCAN", "program": "dft", "energy_above_hull_meV_per_atom": 5, "magnetic_order": "none"}, "notes_on_the_results": {"notes": ["Where the asymmetry is near 1, Vzz's sign and axis say little."]}, "run_times": {"this_property": ["r²SCAN single point with electric field gradients (34 atoms, 120 k-points): 22 s on 16 vCPUs (AMD EPYC)."]}}